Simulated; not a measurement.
{"formula": "AgF3", "space_group": "Pnma", "property": "refractive index and optical absorption", "method": {"name": "r²SCAN by independent particles, moved to HSE06's gap, without excitons, local fields, phonons or spin–orbit coupling", "program": "dft", "known_error": "We have no test on magnets, and in our tests on 54 other crystals with direct gaps over 1.2 eV, it missed the refractive index measured below the gap by 3% on average."}, "notes": ["The onsets share the error of HSE06's gap. We have no test on such magnets, and in our tests on 44 magnetic insulators of 3d metals HSE06 missed the measured gap by 0.7 eV on average.", "Coordinates of k are in the reciprocal axes of the conventional cell.", "The remaining notes are on the crystal's structure and ground state.", "r²SCAN can choose the wrong magnetic order, or give one to a crystal that really has none."], "caution": "Some of these results are doubtful; see the notes after them.", "values": {"refractive_index_at_long_wavelengths": 3.09, "electronic_permittivity": 9.52, "refractive_index_at_589_nm": 4.92, "refractive_index_at_589_nm_by_polarisation": {"along a": 5.0, "along b": 4.91, "along c": 4.84}, "birefringence_at_long_wavelengths": 0.074, "birefringence_at_589_nm": 0.156, "abbe_number": null, "onset_of_direct_absorption_at_1_per_μm_eV": 2.35, "onset_above_band_gap_eV": 0.27, "onset_of_direct_absorption_at_10_per_μm_eV": 2.37, "direct_absorption_at_589_nm_per_μm": 0, "efficiency_of_an_ideal_solar_cell_0.5_μm_thick_by_direct_absorption_percent": 13.4}, "structure": {"cell": {"a": 5.692, "b": 7.921, "c": 5.509}, "sites": [["Ag", "4a", 0, 0, 0], ["F", "4c", 0.0149, 0.25, 0.0894], ["F", "8d", 0.2076, 0.0446, 0.7047]], "relaxed_in": "r²SCAN", "starting_structure": "a calculated one from the Alexandria database"}, "ground_state": {"method": "r²SCAN", "program": "dft", "energy_above_hull_meV_per_atom": 0, "magnetic_order": "antiferromagnetic"}, "notes_on_the_results": {"notes": ["Every transition is moved up by 1.55 eV, which makes the least direct gap 2.35 eV, as in HSE06. The band gap in HSE06 is 2.08 eV, and without phonons nothing is absorbed between the two.", "The transition across r²SCAN's least direct gap, at the zone-boundary point k = (0, 0.5, 0.5), is weak: its Kane energy 2|p|²/m is 0.88 eV, as a mean over polarisations (1.7 along a, 0.59 along b and 0.37 along c). Several states lie at each end, and the Kane energy is summed over those at one end. The first transition at that point whose mean Kane energy is 1 eV or more lies 0.09 eV higher. But absorption is strong just above that gap, so the transition across the least direct gap doesn't describe the edge.", "Up to 9 eV, the mean ε₂, smoothed by 0.1 eV, has peaks of 58 at 2.5 eV, 5.8 at 4.1 eV and 1.1 at 6.2 eV.", "The mean index doesn't rise from 656 nm to 486, where it is 4.20 and 3.52, so it has no Abbe number.", "Sunlight (AM1.5G) offers 12.9 mA/cm² above the band gap of 2.08 eV, of which a film 500 nm thick on a mirror, with no reflection at its front, absorbs 8.2 by direct transitions. With only the radiative loss of a perfect absorber with that gap, a film's efficiency would be 13.4%. That is as uncertain as the absorption near the edge.", "The shift exceeds the gap that it corrects, so the strength of the absorption near the edge is uncertain. Where that absorption is strong, the index is uncertain too, even at long wavelengths. In a magnet one shift for all transitions is crude, and those within an ion's own shell, which colour many such crystals, are missing.", "The remaining notes are on the crystal's structure and ground state.", "Without a U, the gap in r²SCAN of a compound with moments on an open d shell can be several times too narrow."]}, "run_times": {"this_property": ["HSE06 single point with band energies (16 atoms, 36 k-points, bands at 10 k-points, spin-polarised): 59 s on 16 vCPUs (AMD EPYC).", "r²SCAN single point with independent-particle optics (16 atoms, 150 k-points, 75-point k-mesh for the optics, 132 bands, k·p interpolation between the k-points, spin-polarised): 53 s on 16 vCPUs (AMD EPYC).", "r²SCAN single point with independent-particle optics (16 atoms, 150 k-points, 1 k-point for the optics, 22 empty bands, spin-polarised): 33 s on 16 vCPUs (AMD EPYC).", "Together these used 39 vCPU-minutes."]}}